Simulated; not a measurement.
{"formula": "TiAsTe4", "space_group": "C2/m", "property": "relaxed structure and formation energy", "method": {"name": "r²SCAN+rVV10", "program": "dft", "known_error": "On layered crystals in our tests, it missed measured formation enthalpies by 0.08 eV per atom and volumes by 1.9% on average. Its competing phases and elements may have used any of our builds. Put on one zero, their energies agreed within 0.13 meV per atom in nine of ten, but about one magnetic run in fifty ended in another state."}, "notes": ["A learned potential took the relaxation's first steps, and DFT finished it. No distortion of lower symmetry was looked for, except any that an order of spins or orbitals brings, so the crystal may be unstable against one.", "The values with spin–orbit coupling rest on a further run, with no atom moved. All the others leave it out.", "The hull is built from a list of measured and predicted phases of these elements, in the same method. Most of those were relaxed by a learned potential and then loosely by DFT, which in a few left the potential's cell as it was.", "In our tests the cohesive energies of 22 transition metals missed by 0.4 eV per atom on average, and a compound carries its elements' errors in proportion.", "The states at the Fermi level are averaged over about 0.1 eV.", "A label such as Te1 counts that element's sites, in the structure's order.", "The formation energy is relative to ω-Ti (lower in r²SCAN+rVV10 than its usual form), grey As and trigonal Te.", "Our list of phases has no other structure of this formula, so none was compared."], "structure": {"cell": {"a": 14.138, "b": 3.784, "c": 7.152, "beta": 118.39}, "sites": [["Ti", "2a", 0, 0, 0], ["As", "2d", 0, 0.5, 0.5], ["Te", "4i", 0.1332, 0, 0.8139], ["Te", "4i", 0.3715, 0, 0.7096]], "relaxed_in": "r²SCAN+rVV10", "before_relaxation": {"source": "a calculated one from the Alexandria database", "space_group": "C2/m", "cell": {"a": 14.29, "b": 3.795, "c": 7.228, "beta": 118.13}, "sites": [["Ti", "2a", 0, 0, 0], ["As", "2d", 0, 0.5, 0.5], ["Te", "4i", 0.1322, 0, 0.8146], ["Te", "4i", 0.3723, 0, 0.7115]]}}, "values": {"formation_energy_eV_per_atom": -0.36, "energy_above_hull_meV_per_atom": 58, "cohesive_energy_eV_per_atom": 3.36, "band_gap_eV": 0.0, "states_at_fermi_level_per_eV_per_atom": 0.44, "unenhanced_sommerfeld_coefficient_mJ_per_K2_per_mol_of_atoms": 1.04, "density_g_per_cm3": 6.25, "volume_Å3_per_atom": 28.05, "magnetic_order": "none", "formation_energy_with_spin_orbit_eV_per_atom": -0.363, "band_gap_with_spin_orbit_eV": 0.0, "states_at_fermi_level_with_spin_orbit_per_eV_per_atom": 0.44, "dimensions_of_bonding": 2, "is_polar": false, "nearest_neighbours_Å": {"Ti–Te": 2.76, "As–Te": 2.85}, "neighbours": {"Ti": "6 Te (4 at 2.76 and 2 at 2.78 Å) [TiTe₆ octahedron, angles 87 to 93°]", "As": "6 Te at 2.85 Å", "Te1": "1 Ti at 2.78 Å and 2 As at 2.85 Å", "Te2": "2 Ti at 2.76 Å and 1 As at 2.85 Å"}, "shortest_distances_of_other_pairs_Å": {"Ti–Ti": 3.78}, "lowest_mixture_of_other_formulas": [{"formula": "TiTe2", "space_group": "P-3m1", "share_of_atoms": 0.5, "formation_energy_eV_per_atom": -0.83, "structure_is_from": "the Materials Project"}, {"formula": "As2Te3", "space_group": "C2/m", "share_of_atoms": 0.417, "formation_energy_eV_per_atom": -0.007, "structure_is_from": "the Materials Project"}, {"formula": "Te", "share_of_atoms": 0.083}], "energy_above_that_mixture_meV_per_atom": 58}, "notes_on_the_results": {"notes": ["The strongest bonds, judged by their lengths, form layers, and the shortest contact between those is Te–Te at 3.63 Å.", "No lower state came from starting with parallel spins."]}, "run_times": {"relaxation_and_ground_state": ["The learned potential PET-MAD, first guess at the structure, which DFT may not use (6 atoms): 11 s on 4 vCPUs (AMD EPYC).", "r²SCAN+rVV10 single point, 2 runs (6 atoms): 10 s (200 k-points, light settings) and 12 s (48 k-points, spin-polarised) on 4 vCPUs (AMD EPYC).", "r²SCAN+rVV10 single point, 2 runs (6 atoms, 200 k-points, spin-polarised, light settings): 7 to 8 s each on 16 vCPUs (AMD EPYC).", "r²SCAN+rVV10 relaxation, 3 runs (6 atoms): from 11 s (240 k-points, 6 steps) to 26 s (512 k-points, 7 steps) on 16 vCPUs (AMD EPYC), summing to 52 s.", "r²SCAN+rVV10 single point with band energies (6 atoms, 288 k-points, bands at 386 k-points): 13 s on 16 vCPUs (AMD EPYC).", "r²SCAN+rVV10 single point with density of states (6 atoms, 135 k-points, 1,080-point k-mesh for the density of states): 10 s on 16 vCPUs (AMD EPYC).", "r²SCAN+rVV10+SOC single point with density of states (6 atoms, 135 k-points, 1,080-point k-mesh for the density of states): 25 s on 16 vCPUs (AMD EPYC).", "Together these used 33 vCPU-minutes."]}}